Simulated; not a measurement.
{"formula": "Zr2Ti5Co2Zn", "space_group": "P4/mbm", "property": "electric field gradients and quadrupole couplings", "method": {"name": "r²SCAN", "program": "dft", "known_error": "In our tests on 74 crystals, none a known magnet or with a U, 83 quadrupole couplings lay typically 10% from the measured ones, but small ones can be far off, and in four salts with nearly degenerate d orbitals Fe's Mössbauer splittings were mostly 1.6 to 3 times too large."}, "notes": ["The gradients are for atoms at rest. Vzz is the tensor's principal value of largest size. A coupling is the size of eQVzz/h, for the isotope's tabulated quadrupole moment Q (Stone, IAEA, INDC(NDS)-0833, 2021). A site's number counts its element's sites in the structure's order.", "The gradients are those of the magnetic state, whose order, uneven filling of the orbitals or slight distortion can give a site a gradient or an asymmetry that the structure's symmetry forbids. Where it makes a site's atoms differ, the largest is given. An NQR line leaves out the hyperfine field of that order, which would split it.", "The remaining notes are on the crystal's structure and ground state.", "r²SCAN puts the magnetic metals Cr, Fe and Co too low in energy beside many of their compounds, so one that has been made can seem unstable, most of all where that element is among its competing phases."], "caution": "Some of these results are doubtful; see the notes after them.", "structure": {"cell": {"a": 10.412, "c": 3.071}, "sites": [["Zr", "4g", 0.1762, 0.6762, 0], ["Ti", "2c", 0, 0.5, 0.5], ["Ti", "8j", 0.0608, 0.2068, 0.5], ["Co", "4g", 0.372, 0.872, 0], ["Zn", "2a", 0, 0, 0]], "relaxed_in": "r²SCAN", "starting_structure": "a calculated one from the Alexandria database"}, "values": {"sites": {"Zr": {"Vzz_1e21_V_per_m2": 5.96, "asymmetry": 0.43, "isotope": "91Zr", "quadrupole_coupling_size_MHz": 25.4, "highest_NQR_line_MHz": 7.36}, "Ti1": {"Vzz_1e21_V_per_m2": -3.29, "asymmetry": 0.99, "isotope": "49Ti", "quadrupole_coupling_size_MHz": 19.6, "highest_NQR_line_MHz": 3.77}, "Ti2": {"Vzz_1e21_V_per_m2": 0.48, "asymmetry": 0.67, "isotope": "49Ti", "quadrupole_coupling_size_MHz": 2.87, "highest_NQR_line_MHz": 0.586}, "Co": {"Vzz_1e21_V_per_m2": 7.23, "asymmetry": 0.26, "Vzz_axis": "along c", "isotope": "59Co", "quadrupole_coupling_size_MHz": 73.4, "highest_NQR_line_MHz": 15.6}, "Zn": {"Vzz_1e21_V_per_m2": -0.82, "asymmetry": 0.0, "isotope": "67Zn", "quadrupole_coupling_size_MHz": 2.42, "highest_NQR_line_MHz": 0.725}}}, "ground_state": {"method": "r²SCAN", "program": "dft", "energy_above_hull_meV_per_atom": 50, "magnetic_order": "ferrimagnetic", "kind_of_order_is_decided_in_this_method": false}, "notes_on_the_results": {"notes": ["By Löwdin's projections, Co's d orbitals hold 7.92 electrons, and dxy + dx²−y² − (dxz + dyz)/2 − dz² is 0.00, with z along the axis of Vzz. These counts move charge from anions to cations, so they compare only between sites with like neighbours, and to about 0.03 electron. A positive imbalance makes Vzz more positive, but uneven p orbitals, which aren't counted, often outweigh it.", "At Zr, Ti1, Ti2 and Zn, a coarser mesh of k-points may change the gradient by up to a quarter, or by 0.04 × 10²¹ V/m² where it is small.", "Where the asymmetry is near 1, Vzz's sign and axis say little.", "The remaining notes are on the crystal's structure and ground state.", "The magnetic order is undecided, since the lowest states are too close to rank with confidence. DFT often gives a metal weak moments that the real one lacks, so this one's may not be real."]}, "run_times": {"this_property": ["r²SCAN single point with electric field gradients, 2 runs (20 atoms, spin-polarised): 77 s (256 k-points) and 2.0 min (550 k-points) on 16 vCPUs (AMD EPYC).", "r²SCAN single point (20 atoms, 256 k-points, spin-polarised): 1.9 min on 16 vCPUs (Intel Xeon).", "Together these used 83 vCPU-minutes."]}}